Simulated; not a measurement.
{"formula": "U2Cu4As5", "space_group": "I4/mmm", "property": "orbital make-up of the electronic states", "method": {"name": "r²SCAN, with Löwdin's projections of the states", "program": "our DFT code", "known_error": "In our tests on 61 crystals, our DFT code and VASP agreed within 0.05 eV on a centre and 1 point on a share nine times in ten, but another choice of orbitals often changes a share by 10 to 60% of itself, and typically moves a centre by 0.1 eV, or by 0.3 for an early metal's d and 0.7 for a metal's p."}, "notes": ["Our DFT code projects the states on free atoms' orbitals, made orthogonal by Löwdin's method, and our own script averages over energy, so counts and shares are approximate.", "A shell's centre is the mean energy of the middle 80% of its filled states, over all its element's atoms, and its marks are the means around their 10% and 90% points. Its count includes its share of the bonds, so a formally empty shell has one too.", "Energies are from the Fermi level, and states are counted down to −12 eV, or −17 for U 6d, As 4s and As 4p. A shell may have gaps between its marks, so its centre is a mean and needn't be a level. Weight in a distant band can pull a mark far out, and the centre too.", "In reality the 5f states of U are much changed by spin–orbit coupling and by correlation, which are left out, so their figures are only a rough guide.", "Densities of states are of both spins, and are converged to about 5%, except beside narrow peaks and in dips. Those at the Fermi level are averaged over about 0.1 eV, so beside a steep edge they take in its tail.", "The rest of the states lies in shells that aren't named, such as most elements' outer s, or in no orbital, as between the atoms. Most metals' empty p shells aren't projected on, so their neighbours' counts and shares take in part of that weight.", "The d shell of U is wide enough to take in part of the neighbours' states, so its weight in the filled states and at the Fermi level can be too high.", "The remaining notes are on the crystal's structure and ground state.", "A partly filled 5f shell has several states in r²SCAN, and a calculation can end in one that is up to 0.1 eV per atom above the lowest, with another gap and another ranking of the magnetic orders. In our tests, r²SCAN's volumes for metals with moments on uranium ran from 4% too small to 7% too large.", "DFT can miss strong correlation in the 5f bands of uranium, so the real states at the Fermi level may be quite different.", "r²SCAN can give a metal moments that are too large, or that the real one lacks, and can choose the wrong order."], "caution": "The crystal's structure or ground state is in some doubt; see the notes after the results.", "values": {"filled_shells": {"U 6d": {"electrons_per_atom": 2.7, "centre_eV": null, "lower_mark_eV": null, "upper_mark_eV": -1.0}, "U 5f": {"electrons_per_atom": 3.0, "centre_eV": -0.78, "lower_mark_eV": -2.7, "upper_mark_eV": -0.2}, "Cu 3d": {"electrons_per_atom": 9.7, "centre_eV": -3.27, "lower_mark_eV": -4.6, "upper_mark_eV": -2.0}, "As 4s": {"electrons_per_atom": 1.5, "centre_eV": -11.4, "lower_mark_eV": -12.8, "upper_mark_eV": -6.4}, "As 4p": {"electrons_per_atom": 3.6, "centre_eV": -3.63, "lower_mark_eV": -6.2, "upper_mark_eV": -1.1}}, "states_at_the_fermi_level_per_eV_per_atom": 0.48, "mean_states_per_eV_per_atom_in_ranges_from_the_fermi_level": {"−1.5 to 0 eV": 0.69, "−0.3 to 0 eV": 0.47, "0 to 0.3 eV": 0.45, "0 to 1.5 eV": 0.7}, "shares_at_the_fermi_level_percent": {"U 5f": 49, "As 4p": 28, "Cu 3d": 10, "U 6d": 8, "As 4s": 1, "the rest": 4}, "states_at_the_fermi_level_per_eV_per_atom_of_its_element": {"U 6d": 0.21, "U 5f": 1.3, "Cu 3d": 0.13, "As 4s": 0.016, "As 4p": 0.29}}, "structure": {"cell": {"a": 4.003, "c": 24.561}, "sites": [["U", "4e", 0, 0, 0.1572], ["Cu", "8g", 0, 0.5, 0.056], ["As", "2a", 0, 0, 0], ["As", "4d", 0, 0.5, 0.25], ["As", "4e", 0, 0, 0.3817]], "relaxed_in": "r²SCAN", "starting_structure": "a calculated one from the Materials Project"}, "ground_state": {"method": "r²SCAN", "program": "our DFT code", "energy_above_hull_meV_per_atom": 3, "magnetic_order": "antiferromagnetic", "kind_of_order_is_decided_in_this_method": false}, "notes_on_the_results": {"notes": ["Part of U 6d lies far down, among the s bands, which pull its lower mark down to −11.2 eV, and can pull its centre too, which comes out at −4.04 eV, so neither is given as a value.", "Within 1.5 eV of the Fermi level the density of states, per eV and atom and averaged over about 0.1 eV, is highest (1.48) at the upper end of that range. Within 1.5 eV of the Fermi level it is lowest (0.35) at +0.55 eV.", "The remaining notes are on the crystal's structure and ground state.", "The ground state's moments on uranium are the spins alone, without the orbital moments that spin–orbit coupling brings. The real moments on uranium, and their order, may be quite different, and in many such metals they vanish.", "The magnetic order is undecided, since the lowest states are too close to rank with confidence.", "The pattern of the opposed spins is in doubt, since the order that was lowest in rougher runs seems to lack a change of structure by which the ground state gained.", "A distortion to a lower symmetry strains the crystal by up to 0.5%, which is averaged out in the structure that is given."]}, "run_times": {"this_property": ["Our DFT code, r²SCAN single point with density of states (22 atoms, 280 k-points, 3,888-point k-mesh for the density of states, spin-polarised): 30 min on 16 vCPUs (Intel Xeon)."]}}